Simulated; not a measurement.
{"formula": "BaLaAgTeS2", "space_group": "Cmcm", "property": "large polarons", "method": {"name": "r²SCAN+rVV10, by Fröhlich's model and Feynman's solution of it, from the band masses, the Born charges and the vibrations at Γ, with the response to a field in r²SCAN", "program": "dft", "known_error": "In our tests on six simple semiconductors and halides, the electrons' coupling lay within 20% of the value that follows from measurements in five (listed by Devreese, arXiv:cond-mat/0004497) and was half of it in CuCl (whose measured phonon we took from memory), and holes, edges of d or f bands and compounds of Pb, Bi or Po weren't tested."}, "notes": ["Spin–orbit coupling is left out. Where an edge is made of the levels of Te, other than s levels, it can change that carrier's mass severalfold, and the other values change with the mass.", "Masses are in electron masses, at the polar phonons' energy from each band edge, and α is the Fröhlich coupling. The model leaves out short-range forces, which can trap a carrier whatever its α.", "Here k is in the reciprocal vectors of the cell that is given.", "The remaining notes are on the crystal's structure and ground state.", "r²SCAN+rVV10 puts Cu's and Ag's filled d levels too high, so such a compound's gap is typically 0.6 to 1.1 eV too narrow, and can close."], "structure": {"cell": {"a": 4.296, "b": 14.664, "c": 11.53}, "sites": [["Ag", "4c", 0, 0.4837, 0.25], ["Ba", "4c", 0, 0.784, 0.25], ["La", "4a", 0, 0, 0], ["Te", "4c", 0, 0.1028, 0.25], ["S", "8f", 0, 0.3785, 0.0751]], "relaxed_in": "r²SCAN+rVV10", "starting_structure": "a calculated one from the Open Quantum Materials Database"}, "values": {"electron_frohlich_coupling": 2.69, "electron_polaron_binding_meV": 66, "electron_polaron_mass_m_e": 1.8, "hole_frohlich_coupling": 2.27, "hole_polaron_binding_meV": 55, "hole_polaron_mass_m_e": 1.2, "mean_longitudinal_polar_phonon_meV": 24}, "ground_state": {"method": "r²SCAN+rVV10", "program": "dft", "energy_above_hull_meV_per_atom": 91, "magnetic_order": "none"}, "notes_on_the_results": {"notes": ["ε∞ is 5.90 and ε₀ is 14.1, and 1/ε∞ − 1/ε₀, as a mean over directions, is 0.0977. The longitudinal polar modes that screen most lie between 16 and 32 meV.", "Electrons, at the zone-boundary point k = (0, 1, 0): the conductivity mass is 0.89, and α uses ⟨√m⟩² = 1.2. Summed over the polar modes, α is 2.69, and with a mean phonon of 24 meV the length √(ħ/2mω) is 11.4 Å. The polaron is bound by 66.2 meV, and its mass is 1.8. With the band's anisotropy, the coupling adds to the polaron's mass, to first order, as α = 3.39 would in a round band. By direction and band, the masses run from about 0.46 to 4.7 or more, so one mass stands for them only roughly. The band is no ellipsoid, and by a rough estimate its warping could change the polaron's mass by a tenth to a fifth.", "Holes, at Γ: the conductivity mass is 0.61, and α uses ⟨√m⟩² = 0.87. Summed over the polar modes, α is 2.27, and with a mean phonon of 23 meV the length √(ħ/2mω) is 13.7 Å. The polaron is bound by 54.9 meV, and its mass is 1.2. With the band's anisotropy, the coupling adds to the polaron's mass, to first order, as α = 3.30 would in a round band. By direction and band, the masses run from about 0.23 to 10 or more, so one mass stands for them only roughly. The band is no ellipsoid, and by a rough estimate its warping could change the polaron's mass by a tenth to a fifth. At the zone-boundary point k = (0, 1, 0) the valence bands are within 0.03 eV of this edge, which a parabola with that conductivity mass wouldn't be, so the holes' values are rough.", "Each band within 0.12 eV of an edge is calculated out to 0.4 Å⁻¹ from it, and interpolated smoothly between the calculated directions. The conductivity mass is from the carriers' mean squared speed in those bands, by Boltzmann's weights. Their kT is set to two fifths of the phonons' energy, so that a parabolic band's current would be carried at that energy.", "For the coupling and the range of masses, a band is taken as a parabola in each direction, which understates α and the polaron's mass where it flattens further out. Where it doesn't reach the phonons' energy, the parabola is fitted where it comes nearest to that, and is rough. In the coupling, a split-off band counts by its Boltzmann factor at 300 K, or is left out if it's over 0.04 eV away and flat in some direction. A polaron's mass is the conductivity mass times the factor that Feynman's whole solution gives for the ellipsoid that best fits its band."]}, "run_times": {"this_property": ["r²SCAN+rVV10 finite-difference Γ-point phonons with their ground state (12 atoms, 40 k-points): 45 s on 16 vCPUs (AMD EPYC).", "r²SCAN DFPT permittivity and Born charges with their ground state (12 atoms, 40 k-points, further k-points of its own for the field's response): 24 s on 16 vCPUs (AMD EPYC).", "r²SCAN+rVV10 single point with band energies, 2 runs (12 atoms, 24 k-points, bands at 56 k-points): 7 s each on 16 vCPUs (AMD EPYC).", "r²SCAN+rVV10 single point with band energies (12 atoms, 24 k-points, bands at 169 k-points): 54 s on 4 vCPUs (Intel Xeon).", "Together these used 26 vCPU-minutes."]}}